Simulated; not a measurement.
{"material": "amorphous Sc₀.₈Ta₀.₂O₁.₇ on Ge", "family": "amorphous insulators on silicon, germanium and other cubic channels", "design": {"channel": "Ge", "host": "Sc", "guest": "Ta", "share": 0.2, "nitrogen": 0}, "what": "one periodic stack of amorphous Sc₀.₈Ta₀.₂O₁.₇ and Ge(001), with two interfaces", "formula": "Sc37Ta9Ge88O94", "method": "A stack is periodic, with two abrupt interfaces on Ge(001), and has no native oxide, interlayer, hydrogen or fixed charge. The insulator has just enough extra anions to take the electrons of the faces' cut bonds. The insulator was melted and quenched between the faces by the learned potential PET-MAD, with every mass set to 25 u, under restraints that keep the channel whole, its back bonds free of anions, the anions apart and the film unpolarised. Then r²SCAN relaxed it for up to about eight steps at one k-point, with the channel's inner planes held, and lined up the two sides by the potentials at their atoms. The insulator's edges are medians over 6 cells of the glass alone, which PET-MAD quenched and r²SCAN relaxed. They are from PBE0 with 1/ε∞ of exact exchange, in one snapshot of PET-MAD's zero-point and 300 K vibrations. The channel's edges are HSE06's at r²SCAN's lattice, with the valence edge raised as spin–orbit coupling raises r²SCAN's. The code is our DFT code, but for the channel's lattice and spin–orbit shift and the glass's ε∞, which are VASP's.", "check_against_measurements": {"summary": "This method failed its check, against internal photoemission from one group on 12 channels and photoemission from seven groups on silicon. Between channels, a change in the insulator's conduction edge over the channel's valence edge was 0.68 eV off (root mean square), where 0.5 was allowed and predicting no change gives 0.70. A change of insulator was 0.69 eV off for electrons, against 0.64, and 0.87 for holes, against 0.92. Without silica, both were about twice as far off as predicting no change. Against internal photoemission, the conduction edges of insulators other than silica lay 0.5 eV too low on silicon, on average, and 0.5 eV too high on germanium. Barriers for holes were 0.7 eV too high on average, and Al₂O₃'s and HfO₂'s on silicon 0.9 to 2.3 eV too high. Nine of the alloy channels weren't compared, SiGe among them. The channel's gap, which the barrier for electrons subtracts, is unchecked, as are the density, the permittivity and the bonds.", "properties": {}}, "caveats": ["The potential feels no long-range field, and it sets where the ions near the interface end up, and so the interface's dipole. Melting eight pairs again in r²SCAN moved their mean barriers by up to 0.7 eV, and the standard errors leave that out.", "A stack has a gap if r²SCAN gives it over 0.3 eV at its one k-point. The others are averaged in, and the mean is unsound if they are the majority.", "By our own rule, a cell is partly crystallised if its cations' strongest Bragg peak is over half a perfect crystal's. Glassy ones have 0.15 to 0.4 of it, and some lie between.", "The hybrid's gaps of these glasses can miss those of real films by about 2 eV either way. Silica's is 9.9 eV against a measured 8.9 (Afanas'ev and Stesmans, 2000)."], "this_stack": {"electron_barrier_ev": 2.137, "hole_barrier_ev": 3.023, "r2scan_gap_at_one_k_point_ev": 0.811}, "mean_of_all_stacks": {"electron_barrier_ev": 2.511, "hole_barrier_ev": 2.648, "percent_with_a_gap": 90.0}, "partly_crystallised": false, "strongest_bragg_peak_of_the_cations": 0.218, "mean_atom_of_the_channel_faces": {"bonds_to_insulator_anions": 2.062, "bonds_to_insulator_cations": 0.0, "bonds_along_the_face": 0.0, "share_with_under_four_bonds": 0.0}, "largest_force_left_ev_angstrom": 0.093, "quench_ps": 13.8, "structure_from_learned_potential": {"lattice_angstrom": [[11.361, 0.0, 0.0], [0.0, 11.361, 0.0], [0.0, 0.0, 31.952]], "sites_fractional": [["Ge", 0.012, 0.0346, 0.4529], ["Ge", 0.2335, 0.237, 0.4517], ["Ge", 0.0154, 0.541, 0.4449], ["Ge", 0.2324, 0.7482, 0.4439], ["Ge", 0.5141, 0.0449, 0.4403], ["Ge", 0.7202, 0.2525, 0.4549], ["Ge", 0.5224, 0.5164, 0.4431], ["Ge", 0.6891, 0.7482, 0.4592], ["Ge", 0.1261, 0.3846, 0.406], ["Ge", 0.3667, 0.1426, 0.3983], ["Ge", 0.1157, 0.89, 0.403], ["Ge", 0.3746, 0.6302, 0.4023], ["Ge", 0.6286, 0.3773, 0.3992], ["Ge", 0.8701, 0.1409, 0.4081], ["Ge", 0.6244, 0.885, 0.403], ["Ge", 0.8599, 0.65, 0.4045], ["Ge", 0.0002, 0.2564, 0.3597], ["Ge", 0.2499, 0.002, 0.357], ["Ge", 0.9992, 0.7529, 0.3576], ["Ge", 0.2526, 0.4999, 0.3578], ["Ge", 0.5016, 0.2561, 0.3551], ["Ge", 0.7575, 0.0063, 0.3592], ["Ge", 0.5011, 0.7548, 0.3574], ["Ge", 0.7588, 0.5057, 0.3574], ["Ge", 0.125, 0.125, 0.3111], ["Ge", 0.375, 0.375, 0.3111], ["Ge", 0.125, 0.625, 0.3111], ["Ge", 0.375, 0.875, 0.3111], ["Ge", 0.625, 0.125, 0.3111], ["Ge", 0.875, 0.375, 0.3111], ["Ge", 0.625, 0.625, 0.3111], ["Ge", 0.875, 0.875, 0.3111], ["Ge", 0.0, 0.0, 0.2667], ["Ge", 0.25, 0.25, 0.2667], ["Ge", 0.0, 0.5, 0.2667], ["Ge", 0.25, 0.75, 0.2667], ["Ge", 0.5, 0.0, 0.2667], ["Ge", 0.75, 0.25, 0.2667], ["Ge", 0.5, 0.5, 0.2667], ["Ge", 0.75, 0.75, 0.2667], ["Ge", 0.125, 0.375, 0.2222], ["Ge", 0.375, 0.125, 0.2222], ["Ge", 0.125, 0.875, 0.2222], ["Ge", 0.375, 0.625, 0.2222], ["Ge", 0.625, 0.375, 0.2222], ["Ge", 0.875, 0.125, 0.2222], ["Ge", 0.625, 0.875, 0.2222], ["Ge", 0.875, 0.625, 0.2222], ["Ge", 0.0, 0.25, 0.1778], ["Ge", 0.25, 0.0, 0.1778], ["Ge", 0.0, 0.75, 0.1778], ["Ge", 0.25, 0.5, 0.1778], ["Ge", 0.5, 0.25, 0.1778], ["Ge", 0.75, 0.0, 0.1778], ["Ge", 0.5, 0.75, 0.1778], ["Ge", 0.75, 0.5, 0.1778], ["Ge", 0.125, 0.125, 0.1333], ["Ge", 0.375, 0.375, 0.1333], ["Ge", 0.125, 0.625, 0.1333], ["Ge", 0.375, 0.875, 0.1333], ["Ge", 0.625, 0.125, 0.1333], ["Ge", 0.875, 0.375, 0.1333], ["Ge", 0.625, 0.625, 0.1333], ["Ge", 0.875, 0.875, 0.1333], ["Ge", 0.0044, 0.9985, 0.0871], ["Ge", 0.2547, 0.2505, 0.0847], ["Ge", 0.0099, 0.4959, 0.0864], ["Ge", 0.2498, 0.7482, 0.0916], ["Ge", 0.5075, 0.0009, 0.0879], ["Ge", 0.7526, 0.2484, 0.0871], ["Ge", 0.5034, 0.4962, 0.0875], ["Ge", 0.7587, 0.7464, 0.087], ["Ge", 0.1434, 0.3839, 0.0364], ["Ge", 0.3915, 0.1299, 0.0412], ["Ge", 0.1388, 0.8745, 0.0458], ["Ge", 0.3711, 0.6241, 0.0484], ["Ge", 0.6369, 0.3812, 0.0413], ["Ge", 0.8853, 0.1269, 0.0419], ["Ge", 0.6423, 0.8814, 0.0438], ["Ge", 0.8964, 0.6308, 0.0422], ["Ge", 0.9962, 0.267, 0.9966], ["Ge", 0.2912, 0.9712, 0.0037], ["Ge", 0.0388, 0.7429, 0.9969], ["Ge", 0.2545, 0.5359, 0.9898], ["Ge", 0.5331, 0.2417, 0.9941], ["Ge", 0.7559, 0.0137, 0.9939], ["Ge", 0.4918, 0.7627, 0.0118], ["Ge", 0.7886, 0.4886, 0.9993], ["O", 0.5022, 0.5119, 0.8783], ["Sc", 0.872, 0.3798, 0.6933], ["O", 0.5274, 0.372, 0.7743], ["O", 0.6082, 0.742, 0.8951], ["Sc", 0.1581, 0.6845, 0.6643], ["Sc", 0.9228, 0.906, 0.9065], ["Sc", 0.7391, 0.8045, 0.6504], ["O", 0.7586, 0.9819, 0.6743], ["O", 0.9384, 0.5366, 0.7283], ["Sc", 0.4113, 0.809, 0.6888], ["O", 0.1237, 0.9749, 0.8837], ["Sc", 0.1176, 0.9247, 0.7364], ["O", 0.0187, 0.3236, 0.7171], ["O", 0.3993, 0.1659, 0.7935], ["O", 0.272, 0.4572, 0.6025], ["O", 0.6505, 0.5977, 0.458], ["Sc", 0.131, 0.1312, 0.5953], ["O", 0.9607, 0.0362, 0.6059], ["O", 0.7158, 0.3144, 0.818], ["Sc", 0.6328, 0.5742, 0.6936], ["Ta", 0.8848, 0.6816, 0.7465], ["Sc", 0.993, 0.6302, 0.8491], ["O", 0.1401, 0.6375, 0.9744], ["O", 0.2283, 0.813, 0.7017], ["O", 0.2474, 0.0801, 0.7266], ["Sc", 0.0344, 0.8408, 0.6035], ["Sc", 0.3677, 0.4149, 0.5357], ["Sc", 0.6268, 0.4255, 0.541], ["O", 0.7368, 0.5113, 0.8635], ["O", 0.9809, 0.8305, 0.9575], ["O", 0.9438, 0.4523, 0.6451], ["O", 0.7449, 0.7198, 0.7192], ["Ta", 0.8178, 0.1962, 0.8482], ["Ta", 0.5506, 0.3103, 0.7141], ["Sc", 0.1067, 0.3962, 0.6201], ["O", 0.9938, 0.4897, 0.4966], ["O", 0.6006, 0.5965, 0.8039], ["O", 0.506, 0.2987, 0.5528], ["O", 0.6678, 0.1088, 0.8492], ["Sc", 0.328, 0.167, 0.6774], ["O", 0.2863, 0.2404, 0.9227], ["O", 0.3712, 0.3121, 0.7181], ["O", 0.0192, 0.5198, 0.5756], ["O", 0.1659, 0.3034, 0.7785], ["Sc", 0.5709, 0.1974, 0.8045], ["O", 0.3857, 0.7863, 0.5718], ["O", 0.0231, 0.0622, 0.7698], ["Ta", 0.3392, 0.6131, 0.5914], ["Ta", 0.5154, 0.8758, 0.8727], ["Sc", 0.3583, 0.5213, 0.7023], ["O", 0.8784, 0.7609, 0.8755], ["O", 0.7555, 0.3266, 0.5028], ["O", 0.1786, 0.5209, 0.6876], ["O", 0.3404, 0.5083, 0.9439], ["O", 0.7253, 0.6249, 0.6446], ["Sc", 0.1089, 0.4579, 0.7433], ["Sc", 0.5712, 0.0191, 0.6919], ["O", 0.8574, 0.6615, 0.8033], ["Sc", 0.8716, 0.8656, 0.5335], ["O", 0.516, 0.1907, 0.672], ["Sc", 0.3537, 0.008, 0.777], ["O", 0.8933, 0.3749, 0.9763], ["O", 0.1782, 0.6924, 0.5993], ["O", 0.4025, 0.9526, 0.837], ["O", 0.1744, 0.9517, 0.6073], ["Sc", 0.6392, 0.1341, 0.9162], ["O", 0.1949, 0.9378, 0.7975], ["O", 0.3005, 0.8034, 0.4901], ["O", 0.7916, 0.2591, 0.9012], ["O", 0.8309, 0.8287, 0.5962], ["O", 0.8003, 0.7591, 0.4953], ["O", 0.1232, 0.6499, 0.4662], ["Ta", 0.6048, 0.4503, 0.8332], ["O", 0.9403, 0.9942, 0.4987], ["O", 0.3534, 0.6567, 0.6518], ["O", 0.4823, 0.6614, 0.7215], ["O", 0.4816, 0.9856, 0.5583], ["O", 0.4724, 0.9108, 0.7409], ["O", 0.6487, 0.1316, 0.983], ["O", 0.0434, 0.1937, 0.9493], ["O", 0.9911, 0.4732, 0.8797], ["O", 0.2315, 0.0215, 0.9567], ["Sc", 0.0969, 0.181, 0.7358], ["O", 0.0439, 0.2844, 0.5757], ["O", 0.4798, 0.5374, 0.5724], ["Sc", 0.0616, 0.0642, 0.8294], ["O", 0.3583, 0.7269, 0.8087], ["O", 0.6093, 0.1628, 0.7418], ["O", 0.6993, 0.4067, 0.7116], ["O", 0.5244, 0.2705, 0.9392], ["O", 0.8496, 0.2202, 0.6643], ["O", 0.6125, 0.832, 0.8228], ["O", 0.1393, 0.1961, 0.8619], ["Sc", 0.7214, 0.7009, 0.8487], ["O", 0.3046, 0.1228, 0.5761], ["Sc", 0.3922, 0.3694, 0.8978], ["O", 0.274, 0.5727, 0.5339], ["O", 0.1276, 0.1325, 0.4707], ["Sc", 0.2505, 0.8478, 0.8506], ["O", 0.988, 0.7224, 0.6482], ["O", 0.7823, 0.4721, 0.5693], ["O", 0.3129, 0.2701, 0.4989], ["Ta", 0.8946, 0.0679, 0.6585], ["O", 0.1502, 0.7028, 0.8524], ["O", 0.603, 0.1489, 0.4704], ["Sc", 0.4727, 0.643, 0.92], ["O", 0.5031, 0.311, 0.8509], ["O", 0.5078, 0.4539, 0.6795], ["O", 0.0231, 0.035, 0.6919], ["O", 0.542, 0.6637, 0.9747], ["O", 0.182, 0.2258, 0.6461], ["O", 0.9514, 0.2576, 0.8222], ["O", 0.2925, 0.5051, 0.7621], ["Sc", 0.507, 0.7432, 0.7791], ["Sc", 0.4302, 0.1493, 0.5335], ["Sc", 0.842, 0.4355, 0.9097], ["Sc", 0.9223, 0.3925, 0.5425], ["Ta", 0.169, 0.1307, 0.9173], ["O", 0.0822, 0.5244, 0.8033], ["O", 0.0197, 0.7818, 0.545], ["O", 0.0013, 0.7927, 0.7428], ["Ta", 0.4356, 0.8596, 0.5199], ["O", 0.2766, 0.4206, 0.8457], ["O", 0.5736, 0.8504, 0.6632], ["O", 0.5441, 0.9933, 0.9112], ["O", 0.3975, 0.9967, 0.6616], ["O", 0.4955, 0.4571, 0.4932], ["Sc", 0.1045, 0.6271, 0.5361], ["O", 0.4234, 0.0072, 0.4846], ["O", 0.7893, 0.0011, 0.9396], ["O", 0.3917, 0.8622, 0.9863], ["O", 0.902, 0.0484, 0.8596], ["O", 0.565, 0.7911, 0.4973], ["Sc", 0.8772, 0.5819, 0.6124], ["Sc", 0.2534, 0.5857, 0.8178], ["Sc", 0.3473, 0.9622, 0.6027], ["O", 0.7562, 0.5359, 0.9492], ["Sc", 0.0939, 0.3623, 0.8376], ["Sc", 0.3417, 0.3341, 0.7866], ["O", 0.3843, 0.7865, 0.8941]]}, "structure_after_r2scan": {"lattice_angstrom": [[11.361, 0.0, 0.0], [0.0, 11.361, 0.0], [0.0, 0.0, 31.952]], "sites_fractional": [["Ge", 0.0055, 0.03, 0.45], ["Ge", 0.2223, 0.2353, 0.448], ["Ge", 0.9999, 0.5401, 0.4429], ["Ge", 0.2178, 0.7432, 0.4422], ["Ge", 0.5015, 0.0413, 0.4387], ["Ge", 0.7149, 0.2441, 0.4494], ["Ge", 0.516, 0.5142, 0.4398], ["Ge", 0.6621, 0.7523, 0.4585], ["Ge", 0.1157, 0.3854, 0.4049], ["Ge", 0.3595, 0.1422, 0.3968], ["Ge", 0.1089, 0.8864, 0.4013], ["Ge", 0.3648, 0.6282, 0.4022], ["Ge", 0.624, 0.3762, 0.3971], ["Ge", 0.8675, 0.1366, 0.4055], ["Ge", 0.61, 0.8841, 0.4016], ["Ge", 0.8507, 0.6557, 0.403], ["Ge", 0.9976, 0.2536, 0.3578], ["Ge", 0.2464, 0.9986, 0.356], ["Ge", 0.9961, 0.7476, 0.3558], ["Ge", 0.2477, 0.4966, 0.3568], ["Ge", 0.4984, 0.2527, 0.3538], ["Ge", 0.752, 0.0018, 0.3585], ["Ge", 0.4946, 0.7498, 0.3564], ["Ge", 0.758, 0.5055, 0.3562], ["Ge", 0.125, 0.125, 0.3111], ["Ge", 0.375, 0.375, 0.3111], ["Ge", 0.125, 0.625, 0.3111], ["Ge", 0.375, 0.875, 0.3111], ["Ge", 0.625, 0.125, 0.3111], ["Ge", 0.875, 0.375, 0.3111], ["Ge", 0.625, 0.625, 0.3111], ["Ge", 0.875, 0.875, 0.3111], ["Ge", 0.0, 0.0, 0.2667], ["Ge", 0.25, 0.25, 0.2667], ["Ge", 0.0, 0.5, 0.2667], ["Ge", 0.25, 0.75, 0.2667], ["Ge", 0.5, 0.0, 0.2667], ["Ge", 0.75, 0.25, 0.2667], ["Ge", 0.5, 0.5, 0.2667], ["Ge", 0.75, 0.75, 0.2667], ["Ge", 0.125, 0.375, 0.2222], ["Ge", 0.375, 0.125, 0.2222], ["Ge", 0.125, 0.875, 0.2222], ["Ge", 0.375, 0.625, 0.2222], ["Ge", 0.625, 0.375, 0.2222], ["Ge", 0.875, 0.125, 0.2222], ["Ge", 0.625, 0.875, 0.2222], ["Ge", 0.875, 0.625, 0.2222], ["Ge", 0.0, 0.25, 0.1778], ["Ge", 0.25, 0.0, 0.1778], ["Ge", 0.0, 0.75, 0.1778], ["Ge", 0.25, 0.5, 0.1778], ["Ge", 0.5, 0.25, 0.1778], ["Ge", 0.75, 0.0, 0.1778], ["Ge", 0.5, 0.75, 0.1778], ["Ge", 0.75, 0.5, 0.1778], ["Ge", 0.125, 0.125, 0.1333], ["Ge", 0.375, 0.375, 0.1333], ["Ge", 0.125, 0.625, 0.1333], ["Ge", 0.375, 0.875, 0.1333], ["Ge", 0.625, 0.125, 0.1333], ["Ge", 0.875, 0.375, 0.1333], ["Ge", 0.625, 0.625, 0.1333], ["Ge", 0.875, 0.875, 0.1333], ["Ge", 0.9999, 0.9986, 0.0873], ["Ge", 0.2523, 0.2496, 0.0858], ["Ge", 0.0067, 0.4964, 0.0863], ["Ge", 0.2483, 0.7468, 0.0919], ["Ge", 0.5044, 0.0001, 0.0888], ["Ge", 0.7523, 0.2468, 0.0876], ["Ge", 0.5024, 0.4956, 0.0883], ["Ge", 0.7563, 0.7468, 0.0868], ["Ge", 0.1343, 0.3757, 0.0368], ["Ge", 0.3827, 0.1238, 0.0423], ["Ge", 0.1294, 0.8682, 0.0464], ["Ge", 0.3668, 0.6189, 0.0486], ["Ge", 0.6317, 0.3751, 0.042], ["Ge", 0.873, 0.1195, 0.0404], ["Ge", 0.6299, 0.8757, 0.0439], ["Ge", 0.8883, 0.6259, 0.0406], ["Ge", 0.9873, 0.2573, 0.9964], ["Ge", 0.2813, 0.9643, 0.0057], ["Ge", 0.0347, 0.7344, 0.9965], ["Ge", 0.2463, 0.5257, 0.9921], ["Ge", 0.5241, 0.2346, 0.9974], ["Ge", 0.7293, 0.0119, 0.9945], ["Ge", 0.4806, 0.7578, 0.0103], ["Ge", 0.7802, 0.4791, 0.999], ["O", 0.4728, 0.4926, 0.8755], ["Sc", 0.8355, 0.3617, 0.6932], ["O", 0.4933, 0.3464, 0.7783], ["O", 0.587, 0.7289, 0.8946], ["Sc", 0.1208, 0.6697, 0.6629], ["Sc", 0.8859, 0.877, 0.9099], ["Sc", 0.6913, 0.7976, 0.6393], ["O", 0.719, 0.9616, 0.6701], ["O", 0.8998, 0.5172, 0.7285], ["Sc", 0.3723, 0.795, 0.6892], ["O", 0.1361, 0.9629, 0.8814], ["Sc", 0.077, 0.9036, 0.7371], ["O", 0.9824, 0.3054, 0.7166], ["O", 0.3674, 0.1468, 0.796], ["O", 0.233, 0.4558, 0.6088], ["O", 0.6422, 0.5998, 0.4526], ["Sc", 0.0977, 0.1204, 0.5944], ["O", 0.9283, 0.0272, 0.6056], ["O", 0.6887, 0.2893, 0.8171], ["Sc", 0.5961, 0.56, 0.6927], ["Ta", 0.844, 0.6592, 0.7484], ["Sc", 0.971, 0.6092, 0.8508], ["O", 0.1365, 0.6286, 0.9761], ["O", 0.1882, 0.7974, 0.701], ["O", 0.2087, 0.0652, 0.7268], ["Sc", 0.0071, 0.8265, 0.601], ["Sc", 0.359, 0.4157, 0.5297], ["Sc", 0.6188, 0.3971, 0.5358], ["O", 0.7116, 0.4846, 0.8643], ["O", 0.9855, 0.8108, 0.9531], ["O", 0.9084, 0.4347, 0.645], ["O", 0.6912, 0.6837, 0.7294], ["Ta", 0.7921, 0.1647, 0.8482], ["Ta", 0.5144, 0.2914, 0.7135], ["Sc", 0.0746, 0.3831, 0.6224], ["O", 0.9756, 0.4877, 0.4949], ["O", 0.5777, 0.5686, 0.8037], ["O", 0.4854, 0.287, 0.5493], ["O", 0.6492, 0.077, 0.8414], ["Sc", 0.2898, 0.1514, 0.6776], ["O", 0.2844, 0.2059, 0.9156], ["O", 0.3383, 0.2882, 0.719], ["O", 0.9902, 0.5114, 0.5756], ["O", 0.1289, 0.2829, 0.7778], ["Sc", 0.543, 0.174, 0.803], ["O", 0.3579, 0.7756, 0.5704], ["O", 0.9919, 0.0382, 0.7728], ["Ta", 0.3045, 0.6003, 0.5915], ["Ta", 0.4986, 0.8627, 0.8702], ["Sc", 0.3204, 0.5111, 0.701], ["O", 0.851, 0.7314, 0.8776], ["O", 0.7457, 0.3144, 0.499], ["O", 0.1379, 0.5077, 0.6877], ["O", 0.3215, 0.4953, 0.944], ["O", 0.6955, 0.6192, 0.6453], ["Sc", 0.0721, 0.4398, 0.7435], ["Sc", 0.5325, 0.0022, 0.6897], ["O", 0.8359, 0.6387, 0.8055], ["Sc", 0.8511, 0.8715, 0.5303], ["O", 0.4832, 0.178, 0.6703], ["Sc", 0.3213, 0.9907, 0.775], ["O", 0.8815, 0.3628, 0.9758], ["O", 0.1454, 0.6884, 0.5971], ["O", 0.3866, 0.9245, 0.8311], ["O", 0.1414, 0.9418, 0.6066], ["Sc", 0.578, 0.156, 0.9081], ["O", 0.1687, 0.9118, 0.7959], ["O", 0.2801, 0.8024, 0.4889], ["O", 0.7546, 0.2345, 0.8997], ["O", 0.7938, 0.828, 0.5904], ["O", 0.78, 0.7709, 0.4908], ["O", 0.1083, 0.6465, 0.4647], ["Ta", 0.5819, 0.4234, 0.8337], ["O", 0.9344, 0.9948, 0.4965], ["O", 0.315, 0.6479, 0.652], ["O", 0.4443, 0.6457, 0.7204], ["O", 0.4507, 0.9779, 0.5592], ["O", 0.4404, 0.8992, 0.7376], ["O", 0.627, 0.1252, 0.9758], ["O", 0.0365, 0.1892, 0.9487], ["O", 0.9659, 0.4497, 0.8801], ["O", 0.2082, 0.0118, 0.9608], ["Sc", 0.0554, 0.1603, 0.737], ["O", 0.0161, 0.275, 0.575], ["O", 0.4435, 0.5263, 0.5729], ["Sc", 0.0436, 0.0395, 0.8315], ["O", 0.3385, 0.6976, 0.8076], ["O", 0.5728, 0.1442, 0.7404], ["O", 0.6607, 0.3889, 0.71], ["O", 0.4932, 0.2812, 0.9454], ["O", 0.8095, 0.2019, 0.6644], ["O", 0.5943, 0.8065, 0.8214], ["O", 0.1052, 0.1807, 0.8631], ["Sc", 0.6976, 0.6733, 0.8497], ["O", 0.27, 0.1112, 0.5749], ["Sc", 0.3675, 0.3568, 0.8993], ["O", 0.2428, 0.5551, 0.5343], ["O", 0.1231, 0.1257, 0.4665], ["Sc", 0.2344, 0.8242, 0.8491], ["O", 0.9529, 0.7053, 0.6436], ["O", 0.7589, 0.4562, 0.5675], ["O", 0.2992, 0.2674, 0.4957], ["Ta", 0.8564, 0.051, 0.6576], ["O", 0.1295, 0.6815, 0.8518], ["O", 0.6034, 0.1385, 0.4651], ["Sc", 0.4518, 0.6289, 0.9187], ["O", 0.5004, 0.2733, 0.8621], ["O", 0.4678, 0.4383, 0.6807], ["O", 0.9801, 0.0194, 0.6934], ["O", 0.5218, 0.6564, 0.9725], ["O", 0.147, 0.2128, 0.6459], ["O", 0.9185, 0.2363, 0.8213], ["O", 0.257, 0.4832, 0.7601], ["Sc", 0.4891, 0.7164, 0.7785], ["Sc", 0.3977, 0.1404, 0.5338], ["Sc", 0.8191, 0.4087, 0.9105], ["Sc", 0.9055, 0.3852, 0.5409], ["Ta", 0.1565, 0.1103, 0.9165], ["O", 0.0535, 0.5044, 0.8038], ["O", 0.9905, 0.7743, 0.5422], ["O", 0.9532, 0.7764, 0.7393], ["Ta", 0.4137, 0.8519, 0.5198], ["O", 0.2538, 0.395, 0.844], ["O", 0.5279, 0.8362, 0.6584], ["O", 0.5206, 0.9922, 0.9047], ["O", 0.3588, 0.9863, 0.661], ["O", 0.4928, 0.4554, 0.4909], ["Sc", 0.0746, 0.6186, 0.5346], ["O", 0.4151, 0.0032, 0.4843], ["O", 0.7728, 0.9575, 0.9464], ["O", 0.3822, 0.8599, 0.9855], ["O", 0.8865, 0.024, 0.8637], ["O", 0.5421, 0.7786, 0.4977], ["Sc", 0.8472, 0.5661, 0.6126], ["Sc", 0.2288, 0.5612, 0.8171], ["Sc", 0.3142, 0.9489, 0.6018], ["O", 0.7402, 0.5189, 0.9485], ["Sc", 0.0606, 0.34, 0.8377], ["Sc", 0.304, 0.3103, 0.7848], ["O", 0.3674, 0.7742, 0.8927]]}, "definitions": "The barrier for holes is the channel's valence edge less the insulator's, and that for electrons is the insulator's conduction edge less the channel's. By our own rule, the glass's valence edge passes over one filled level for every 20 anions, which in oxides usually puts it 0.2 to 0.7 eV under the highest, and with nitrogen can put it further. Its conduction edge passes over up to as many empty levels that are spread over fewer than ten atoms.", "run_times": ["r²SCAN and HSE06 on the channel's crystal in our DFT code (8 atoms): 44 s on 16 vCPUs (Intel Xeon).", "melt, quench and vibrations of the glass with PET-MAD, 6 runs (108 atoms): 968 to 3,310 s each on 4 vCPUs (AMD EPYC, Intel Xeon).", "r²SCAN relaxation of the glass in our DFT code, 6 runs (108 atoms): 245 to 1,300 s each on 16 vCPUs (AMD EPYC, Intel Xeon).", "levels of the glass in our DFT code, once with HSE06 and twice with dielectric-dependent PBE0, 6 runs (108 atoms): 256 to 630 s each on 16 vCPUs (AMD EPYC, Intel Xeon).", "melt and quench of the insulator on the channel with PET-MAD, 10 runs (228 atoms): 744 to 1,160 s each on 16 vCPUs (Intel Xeon).", "r²SCAN relaxation of the stack in our DFT code, 10 runs (228 atoms): 250 to 627 s each on 16 vCPUs (Intel Xeon)."]}